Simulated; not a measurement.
{"formula": "Rb3TlMn2Br9", "space_group": "P-3m1", "property": "electric field gradients and quadrupole couplings", "method": {"name": "r²SCAN+U+rVV10 (U = 1.7 eV on Mn)", "program": "dft", "known_error": "In our tests on 74 crystals, none a known magnet or with a U, 83 quadrupole couplings lay typically 10% from the measured ones, but small ones can be far off, and in four salts with nearly degenerate d orbitals Fe's Mössbauer splittings were mostly 1.6 to 3 times too large."}, "notes": ["The gradients are for atoms at rest. Vzz is the tensor's principal value of largest size. A coupling is the size of eQVzz/h, for the isotope's tabulated quadrupole moment Q (Stone, IAEA, INDC(NDS)-0833, 2021). A site's number counts its element's sites in the structure's order.", "Spin–orbit coupling is left out, which can move the gradients at and beside Tl. In our tests it moved some heavy elements' by next to nothing, and Bi's in Bi₂Se₃ by over half.", "We haven't compared a gradient at Tl with measurement, so the known error doesn't cover it.", "The gradients are those of the magnetic state, whose order, uneven filling of the orbitals or slight distortion can give a site a gradient or an asymmetry that the structure's symmetry forbids. Where it makes a site's atoms differ, the largest is given. An NQR line leaves out the hyperfine field of that order, which would split it.", "The remaining notes are on the crystal's structure and ground state.", "r²SCAN+U+rVV10 can choose the wrong magnetic order, or give one to a crystal that really has none."], "caution": "Some of these results are doubtful; see the notes after them.", "structure": {"cell": {"a": 7.7, "c": 9.504}, "sites": [["Rb", "1a", 0, 0, 0], ["Rb", "2d", "1/3", "2/3", 0.3297], ["Tl", "1b", 0, 0, 0.5], ["Mn", "2d", "1/3", "2/3", 0.8433], ["Br", "3e", 0.5, 0, 0], ["Br", "6i", 0.1745, 0.8255, 0.6808]], "relaxed_in": "r²SCAN+U+rVV10 (U = 1.7 eV on Mn)", "starting_structure": "a calculated one from the Alexandria database"}, "values": {"sites": {"Rb1": {"Vzz_1e21_V_per_m2": -0.03}, "Rb2": {"Vzz_1e21_V_per_m2": 0.16, "asymmetry": 0.0, "isotope": "87Rb", "quadrupole_coupling_size_MHz": 0.515, "highest_NQR_line_MHz": 0.257}, "Tl": {"Vzz_1e21_V_per_m2": -1.96, "asymmetry": 0.0}, "Mn": {"Vzz_1e21_V_per_m2": 0.08, "asymmetry": 0.0, "isotope": "55Mn", "quadrupole_coupling_size_MHz": 0.655, "highest_NQR_line_MHz": 0.196}, "Br1": {"Vzz_1e21_V_per_m2": 22.3, "asymmetry": 0.02, "Vzz_axis": "towards a neighbouring Mn", "isotope": "79Br", "quadrupole_coupling_size_MHz": 167, "highest_NQR_line_MHz": 83.3}, "Br2": {"Vzz_1e21_V_per_m2": 26.1, "asymmetry": 0.01, "Vzz_axis": "along its bonds to Mn and Tl", "isotope": "79Br", "quadrupole_coupling_size_MHz": 195, "highest_NQR_line_MHz": 97.3}}}, "ground_state": {"method": "r²SCAN+U+rVV10", "program": "dft", "energy_above_hull_meV_per_atom": 52, "magnetic_order": "antiferromagnetic"}, "notes_on_the_results": {"notes": ["By Löwdin's projections, Br1's p orbital along the axis of Vzz holds 1.78 electrons, and the two across it 1.94 each on average; Br2's p orbital along the axis of Vzz holds 1.68 electrons, and the two across it 1.94 each on average. These counts move charge from anions to cations, so they compare only between sites with like neighbours, and to about 0.03 electron. In our tests such counts followed large changes of a gradient, but not always those of about 10%.", "At Rb1, Rb2, Tl and Mn, a coarser mesh of k-points may change the gradient by up to a quarter, or by 0.04 × 10²¹ V/m² where it is small.", "At Rb1 the asymmetry comes out as 0.00, and 87Rb's coupling and highest NQR line as 0.093 and 0.047 MHz. Only Vzz is given as a value, and it shows only that the gradient is near zero, since in a metal so small a one may be mostly the k-mesh's noise.", "The remaining notes are on the crystal's structure and ground state.", "The crystal's relaxation moved far from the starting structure.", "The electrons with a U may settle in several states, and this is the lowest that a search found in this cell.", "The ground state's Fermi level lies about 1.0 eV below a gap of about 2.4 eV, with 2 holes between them for every 30 atoms.", "The crystal comes out as a metal with its U, which suits insulators: a U favours moments, and an order of charges or orbitals that would open a gap can be missed."]}, "run_times": {"this_property": ["r²SCAN+U+rVV10 single point with electric field gradients, 2 runs (30 atoms, spin-polarised): 44 s (81 k-points) and 1.7 min (144 k-points) on 16 vCPUs (Intel Xeon).", "r²SCAN+U+rVV10 single point (30 atoms, 144 k-points, spin-polarised): 44 s on 16 vCPUs (AMD EPYC).", "Together these used 50 vCPU-minutes."]}}